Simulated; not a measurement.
{"series": "Guests in place of Si at the (112)[1-10] symmetric tilt boundary of MoSi2 (C11b)", "what_changes": "the guest", "about": "These values are gathered from the members' own records, and the series may have further members that aren't given here. A pair of members is compared in the methods that have both. The methods disagree on it if two put it in opposite orders, each by more than any stated margin, and it's otherwise too close to tell if one is within that margin. Signs are counted likewise. A percentage is null where the mean size is within the margin. Agreement between methods doesn't show that they're right.", "quantities": [{"quantity": "segregation energy, in eV: the guest's lowest form at the boundary less its lowest in the bulk, so negative where it's bound"}, {"quantity": "change in the ideal work of separation, in eV for each guest, when the boundary is parted into two free faces, with the guest in its lowest form on or just under either face", "methods_and_checks": [{"for": ["B in place of Si", "Mg in place of Si", "Al in place of Si", "P in place of Si", "S in place of Si", "Cl in place of Si", "Ti in place of Si", "Ni in place of Si", "Cu in place of Si", "Zn in place of Si", "As in place of Si", "Mo in place of Si", "Ru in place of Si", "Ag in place of Si", "Sn in place of Si", "Sb in place of Si", "Ta in place of Si", "W in place of Si"], "about": "r²SCAN relaxations, from a learned potential's search, with the other methods as single points on those structures, scaled to their own lattices. They're at 0 K, with one guest in a small periodic cell. A guest is kept to its named sort of site, in the bulk too, though it may prefer another. In our tests on 6 cases in conducting compounds, twice the area moved the lowest segregation energy by 0.03 eV on average (3% of the mean size, and at most 0.05 eV), and the change in the work of separation by 0.02 eV on average (2% of the mean size, and at most 0.03 eV). Harder searches on other potentials found a form over 0.05 eV lower, in the bulk or at the boundary, in 1 of 20 random cases, and on the faces in 1 of 20. The wider cells were of NiAl, RuAl and TiN, the searches were in those, ZrN and TaN, and neither had a silicide or an antisite. Too few measurements could be compared to pass or fail our changes to cohesion in conducting compounds. r²SCAN had the right sign for 0 of 2 guests that mechanical tests find to strengthen NiAl's boundaries, or for 2 of 2 with the guest left where the cut finds it. No other compound was checked."}, {"for": ["Mn in place of Si", "Co in place of Si"], "about": "r²SCAN relaxations, from a learned potential's search, with the other methods as single points on those structures, scaled to their own lattices. They're at 0 K, with one guest in a small periodic cell. A guest is kept to its named sort of site, in the bulk too, though it may prefer another. In our tests on 6 cases in conducting compounds, twice the area moved the lowest segregation energy by 0.03 eV on average (3% of the mean size, and at most 0.05 eV), and the change in the work of separation by 0.02 eV on average (2% of the mean size, and at most 0.03 eV). Harder searches on other potentials found a form over 0.05 eV lower, in the bulk or at the boundary, in 1 of 20 random cases, and on the faces in 1 of 20. The wider cells were of NiAl, RuAl and TiN, the searches were in those, ZrN and TaN, and neither had a silicide or an antisite. Too few measurements could be compared to pass or fail our changes to cohesion in conducting compounds. r²SCAN had the right sign for 0 of 2 guests that mechanical tests find to strengthen NiAl's boundaries, or for 2 of 2 with the guest left where the cut finds it. No other compound was checked."}], "members": [{"member": "B in place of Si", "r²SCAN": 0.22}, {"member": "Mg in place of Si"}, {"member": "Al in place of Si", "PBEsol": 0.24, "RPBE": 0.23}, {"member": "P in place of Si", "r²SCAN": -0.59, "PBEsol": -0.45, "RPBE": -0.53}, {"member": "S in place of Si", "r²SCAN": -2.02, "PBEsol": -1.72, "RPBE": -1.95}, {"member": "Cl in place of Si", "r²SCAN": -3.9, "PBEsol": -3.54, "RPBE": -3.96}, {"member": "Ti in place of Si", "PBEsol": 0.24}, {"member": "Mn in place of Si", "r²SCAN": 0.07}, {"member": "Co in place of Si", "PBEsol": 0.29}, {"member": "Ni in place of Si"}, {"member": "Cu in place of Si"}, {"member": "Zn in place of Si"}, {"member": "As in place of Si", "r²SCAN": -1.24, "PBEsol": -1.06}, {"member": "Mo in place of Si", "r²SCAN": 0.17, "PBEsol": 0.19, "RPBE": 0.18}, {"member": "Ru in place of Si", "r²SCAN": 0.04, "PBEsol": 0.12}, {"member": "Ag in place of Si"}, {"member": "Sn in place of Si", "r²SCAN": -1.37, "PBEsol": -1.23, "RPBE": -1.29}, {"member": "Sb in place of Si", "r²SCAN": -2.0, "PBEsol": -1.76, "RPBE": -1.82}, {"member": "Ta in place of Si", "PBEsol": 0.39}, {"member": "W in place of Si", "r²SCAN": 0.08, "PBEsol": 0.17}]}]}